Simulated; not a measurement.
{"formula": "Nb12Pd3In", "space_group": "Pmmm", "property": "Bader charges", "method": {"name": "r²SCAN, with Bader's analysis of the density", "program": "our DFT code", "known_error": "In our tests on over 100 crystals, our DFT code's and VASP's mean charges of an element differed by 0.01 e in the median, and by about 0.3 e at most, in perchlorates, where our DFT code's match a calculation with all the electrons."}, "notes": ["Sites are numbered by element in the order of the structure's list, and are given only where an element's atoms differ by 0.05 e or more.", "A Bader charge is not an oxidation state: in a salt it's usually smaller, and in an alloy it also counts how the atoms share the space.", "Our own script averages the atoms' charges, and gives any maximum of the density on a bond between two like atoms of a non-metal or metalloid to those atoms.", "Electrons between the atoms, as in an electride, count as an atom's unless the density has a maximum there."], "values": {"mean_charges_e": {"Nb": 0.46, "Pd": -1.56, "In": -0.84}, "charges_of_unlike_sites_e": {"Nb1": 0.54, "Nb2": 0.35, "Nb3": 0.52, "Nb4": 0.42, "Nb5": 0.46}, "mean_basin_volumes_Å3": {"Nb": 16.7, "Pd": 20.7, "In": 20.3}}, "structure": {"cell": {"a": 5.193, "b": 5.197, "c": 10.463}, "sites": [["Nb", "2i", 0.2487, 0, 0], ["Nb", "2j", 0.2415, 0, 0.5], ["Nb", "2r", 0, 0.5, 0.1198], ["Nb", "2r", 0, 0.5, 0.3658], ["Nb", "4v", 0.5, 0.247, 0.2479], ["Pd", "1f", 0.5, 0.5, 0], ["Pd", "2q", 0, 0, 0.246], ["In", "1h", 0.5, 0.5, 0.5]], "relaxed_in": "r²SCAN", "starting_structure": "a calculated one, made by putting other elements into a structure from the Materials Project or the Crystallography Open Database and relaxing it with the learned potential PET-OMat"}, "ground_state": {"method": "r²SCAN", "program": "our DFT code", "energy_above_hull_meV_per_atom": 50, "magnetic_order": "none"}, "run_times": {"this_property": ["Our DFT code, r²SCAN single point with Bader charges (16 atoms, 294 k-points): 34 s on 16 vCPUs (Intel Xeon)."]}}